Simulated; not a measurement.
{"material": "amorphous Sb₅₀Ga₁₂Te₃₈", "nominal_atomic_percent": {"Ga": 12.0, "Sb": 50.0, "Te": 38.0}, "how_its_cells_were_made": "A learned potential (a NEP) cooled 6 melts of about 100 atoms (starting temperature 1200 K) at 0.7 K/ps, under 0.3 GPa, and another, PET-MAD, annealed them. VASP, in r²SCAN+rVV10 without spin, then relaxed each glass's atoms and volume at 0 K. The melts were cooled under a load, which was chosen to bring six trial glasses near their measured densities. So fast a quench leaves more disorder than a real glass has, and the composition may really crystallise or unmix.", "cell": "Number 2 of 6. One cell's values scatter about the glass's.", "atoms_in_the_cell": {"Ga": 12, "Sb": 50, "Te": 38}, "structure": {"method": "A learned potential's quench, last relaxed in r²SCAN+rVV10 by our DFT code.", "cubic_cell_side_angstrom": 14.97, "positions_angstrom": {"Ga": [[13.21, 9.59, 7.89], [14.69, 11.51, 7.34], [2.31, 9.63, 9.13], [6.04, 9.14, 7.47], [10.05, 14.06, 11.04], [1.1, 1.77, 9.98], [3.73, 7.31, 5.98], [3.81, 1.02, 12.96], [1.54, 12.92, 11.39], [6.93, 0.57, 10.05], [14.88, 7.9, 11.71], [12.82, 11.59, 11.12]], "Sb": [[9.31, 2.65, 3.59], [6.73, 5.08, 8.63], [13.82, 7.92, 0.4], [0.09, 6.21, 3.68], [11.05, 6.09, 8.81], [3.82, 11.52, 4.54], [2.48, 2.57, 6.57], [8.42, 5.27, 12.7], [6.88, 3.19, 14.18], [9.29, 2.44, 7.12], [1.2, 4.57, 12.69], [7.46, 8.83, 10.92], [10.63, 13.96, 1.56], [3.21, 10.14, 0.1], [11.49, 10.92, 2.18], [4.28, 14.21, 1.61], [6.17, 6.24, 11.26], [11.91, 8.4, 5.73], [8.34, 5.38, 3.36], [10.42, 14.36, 4.43], [13.54, 4.73, 9.36], [11.11, 7.21, 14.65], [5.8, 13.4, 11.24], [13.67, 4.37, 5.49], [12.21, 3.03, 3.4], [11.63, 11.82, 4.93], [10.3, 8.4, 11.52], [9.18, 4.0, 9.57], [10.84, 13.77, 8.43], [6.14, 1.68, 4.2], [8.98, 8.63, 5.19], [13.09, 0.5, 4.48], [2.53, 4.68, 2.97], [13.42, 14.49, 1.75], [9.2, 1.48, 0.93], [8.21, 14.82, 7.81], [13.51, 2.28, 0.91], [0.32, 13.61, 13.74], [2.53, 14.08, 3.95], [7.96, 7.25, 14.78], [10.69, 10.09, 13.86], [11.97, 1.38, 7.69], [13.41, 8.81, 3.12], [11.11, 5.68, 5.96], [8.14, 11.37, 14.52], [4.19, 0.29, 5.95], [6.44, 12.94, 6.09], [12.07, 2.47, 10.38], [1.37, 9.98, 3.56], [6.36, 9.29, 13.55]], "Te": [[14.4, 13.05, 9.63], [3.05, 0.03, 10.6], [1.17, 2.39, 4.07], [6.92, 14.25, 2.93], [8.29, 12.09, 11.53], [4.37, 4.94, 5.07], [2.34, 11.61, 7.42], [5.97, 14.69, 13.75], [14.59, 5.28, 0.83], [4.62, 2.25, 1.94], [6.36, 5.26, 1.23], [2.21, 7.21, 12.71], [11.2, 2.85, 14.45], [1.87, 0.77, 14.7], [5.79, 11.54, 8.48], [11.7, 13.21, 12.88], [4.42, 3.59, 12.82], [11.13, 10.34, 9.51], [8.9, 11.26, 6.2], [2.68, 8.03, 1.91], [14.26, 1.43, 11.84], [4.08, 7.68, 8.64], [8.76, 10.31, 2.34], [13.97, 10.05, 12.87], [2.89, 10.68, 11.43], [1.21, 8.12, 5.73], [5.61, 8.77, 4.89], [1.18, 11.91, 0.96], [5.17, 11.25, 1.88], [0.1, 8.04, 9.11], [5.47, 2.42, 8.9], [2.01, 4.21, 9.99], [0.5, 0.85, 7.62], [13.45, 5.63, 12.05], [8.87, 1.32, 11.64], [10.83, 6.44, 2.44], [8.29, 7.87, 7.91], [14.44, 12.46, 4.89]]}}, "density": {"method": "The volume that VASP's r²SCAN+rVV10 gave after the learned potential's quench.", "known_error": "It was about 4% under the measured density in 32 chalcogenide glasses and films.", "g_per_cm3": 5.83}, "thermal_conductivity": {"method": "Calculated by the harmonic theory of Allen and Feldman, in r²SCAN+rVV10 without spin, by our plane-wave PAW DFT code. That relaxed the cell's atoms again at its volume, to 0.003 eV/Å, and found its force constants by perturbation theory, at 420 eV and Γ. They were interpolated to 4×4×4 wavevectors. The long-ranged forces of the Born charges are left out in this cell, where the filled and empty levels at that k-point, which may be a defect's, lie within 0.5 eV, and the levels there are smeared by 0.05 eV. A mode's diffusivity sums its couplings to the others by the heat flux, and we gave that sum's delta function a Gaussian's standard deviation of 0.3 meV, which is four spacings of the lower half of the modes. The modes have Bose–Einstein statistics, and the structure is frozen at every temperature. Anharmonicity, the long free paths of sound waves, any electrons' heat and a film's interfaces are left out.", "known_error": "It usually reads low, and it failed its check on changes. For about 35 chalcogenide glasses and films at room temperature, it gave a median of about 0.75 of the measured value, and 0.6 to 1.15 for eight in ten. Most bulk selenides read about 0.7, as did Ge₂Sb₂Te₅, the best-measured film, while one laboratory's films and two Te-rich glasses mostly read high. It followed the changes among bulk Ge–Ga–Se glasses, but among like tellurides it did worse than assuming none. Other temperatures are unchecked, and many such glasses soften or crystallise below 600 K.", "at_300_k_w_per_m_k": 0.152, "along_x_y_and_z_at_300_k_w_per_m_k": [0.142, 0.172, 0.143], "by_temperature_w_per_m_k": {"100 K": 0.143, "150 K": 0.149, "200 K": 0.151, "250 K": 0.152, "300 K": 0.152, "400 K": 0.153, "500 K": 0.153, "600 K": 0.153}}, "run_times": ["r²SCAN+rVV10 relaxation, perturbation theory and Allen–Feldman sums in our DFT code (100 atoms): 4,499 s on 16 vCPUs (AMD EPYC)."]}